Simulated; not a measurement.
{"formula": "MgMoN2", "space_group": "P6_3/mmc", "property": "point defect", "of": {"defect": "interstitial H"}, "method": {"name": "DD-RSH-CAM supercell at one k-point, with the atoms held where r²SCAN left them after a search in PBEsol, and corrected for its size", "program": "VASP 6.6.1, with our DFT code for the band gap and the permittivities, and pydefect 0.10.1 for the correction", "known_error": "This sort of defect wasn't checked systematically, but donors' levels deeper than 0.1 eV were 0.4 eV from measured ones on average, and anion vacancies' 0.2 eV."}, "notes": ["Charges from +1 to −1 were calculated, in a supercell of 96 atoms whose images lie 10.1 Å apart. There, at one mean-value k-point, away from Γ, VASP relaxed eleven defect structures with PBEsol, and then, with r²SCAN, the best at each charge that the defect held. A relaxation stops, often at its first step in the second functional, once it is predicted to gain under 4 meV more in the first or 8 meV in the second, and that gain is counted. One that runs out of steps may have up to 50 meV left. The size correction (after Kumagai and Oba) uses a static permittivity of 11.0 to 17.3 by axis.", "VASP then ran DD-RSH-CAM on four of the defect's structures and on the perfect cell, with the atoms held. Those are the states that were stable in r²SCAN or might become so, and the hybrid hasn't tested any other charge. The valence-band top is the perfect cell's highest level, moved by r²SCAN's step from its k-point to the true top, and the gap of 1.3 eV is DD-RSH-CAM's by our DFT code. DD-RSH-CAM's share of exact exchange falls from 100% at short range to 9% at long range, which is the inverse of the crystal's electronic permittivity, and is half way between at 0.3 Å. Where a band edge is made of d levels whose shell isn't full, DD-RSH-CAM's gap can be far too wide: by 1 to 3 eV in the monoxides from MnO to NiO (Liu et al., 2020, J. Phys.: Condens. Matter 32, 015502). In our tests it is 0.7 eV too wide in TiO₂, whose shell is empty, and in LiCoO₂, whose cobalt has no moment, it is 6.5 eV where HSE06 gives 4.2.", "Only its likeliest places were calculated, so a lower one may have been missed. Only the nearest neighbours are listed, so longer bonds may be left out."], "values": {"host_band_gap_eV": 1.26, "stable_charges": [1, 0], "further_charges_may_be_stable": true, "transition_levels": [{"charges": "+1/0", "above_valence_band_eV": 0.89, "below_conduction_band_eV": 0.37}]}, "structure": {"cell": {"a": 2.909, "c": 10.527}, "sites": [["Mg", "2a", 0, 0, 0], ["Mo", "2c", "1/3", "2/3", 0.25], ["N", "4f", "1/3", "2/3", 0.6275]], "relaxed_in": "r²SCAN", "starting_structure": "a measured one from the Crystallography Open Database"}, "ground_state": {"method": "r²SCAN", "program": "our DFT code", "energy_above_hull_meV_per_atom": 0, "magnetic_order": "none"}, "notes_on_the_results": {"notes": ["As the Fermi level rises through the gap, the defect's charge goes from +1 to 0. (+1/0) lies 0.89 eV above the valence-band top and 0.37 eV below the conduction-band bottom. No negative state was found to be stable in the gap (but no starting structure put a second electron into the first one's distortion).", "Counting from the valence-band top, the study from r²SCAN's energies, in HSE06's gap of 1.2 eV, has (+1/0) at 0.80 eV. That puts (+1/0) 0.45 eV below HSE06's conduction-band bottom. That study's energy at a charge of 0 isn't plain r²SCAN's, whose self-interaction tends to spread a carrier. The trapped electron's energy is taken from its orbital, as calculated in the same structure without that carrier. Not all of that study's levels are settled.", "At a charge of +1, it has 3 Mo at 1.73 Å. At a charge of 0, with one unpaired electron and 47% of the atoms' spin on one Mo, it has 3 Mo at 1.74 Å.", "With self-interaction taken out, the study in r²SCAN traps an electron 0.45 eV from the conduction-band bottom, at a charge of 0. Methods can differ by half an eV or more on such a carrier, even on one structure.", "The remaining notes are on the crystal's structure and ground state.", "At its size, the gap in r²SCAN is typically 20 to 40% too narrow, by our tests, and can be under half the real one."]}, "run_times": {"this_property": ["Our DFT code, r²SCAN DFPT permittivity and Born charges with their ground state (8 atoms, 243 k-points, 243-point k-mesh for the density and further k-points of its own for the field's response): 22 s on 4 vCPUs (Intel Xeon).", "Our DFT code, RPA@r²SCAN dielectric matrix at one q-point with its ground state (8 atoms, 9 k-points, 693 empty bands, 150 eV screening cutoff): 9 s on 4 vCPUs (Intel Xeon).", "Our DFT code, DD-RSH-CAM single point, 2 runs (8 atoms, 243 k-points): 15 to 17 s each on 16 vCPUs (AMD EPYC).", "Our DFT code, DD-RSH-CAM's screened stand-in single point with band energies (8 atoms, 243 k-points, bands at 1 k-point): 25 s on 16 vCPUs (AMD EPYC).", "Our DFT code, r²SCAN single point (8 atoms, 192 k-points): 4 s on 4 vCPUs (AMD EPYC).", "Our DFT code, HSE06 single point with band energies (8 atoms, 243 k-points, bands at 1 k-point): 13 s on 16 vCPUs (AMD EPYC).", "Our DFT code, HSE06 single point (8 atoms, 243 k-points): 11 s on 16 vCPUs (AMD EPYC).", "Our DFT code, r²SCAN single point with band energies (8 atoms, 300 k-points, bands at 4 k-points): 5 s on 4 vCPUs (AMD EPYC).", "Our DFT code, r²SCAN DFPT Γ-point phonons, permittivity and Born charges with their ground state (8 atoms, 243 k-points, 243-point k-mesh for the density and further k-points of its own for the field's response): 12 s on 16 vCPUs (AMD EPYC).", "pydefect, finite-size charge corrections, 17 runs: 2 to 4 s each on 4 vCPUs, summing to 48 s.", "Its runs, timed or not, include those on the perfect crystal, and the semilocal search for the defect's structures."]}}